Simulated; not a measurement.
{"formula": "NH4HF2", "space_group": "Pmna", "property": "band gap", "method": {"name": "HSE06, without phonons or spin–orbit coupling, but for the values that name the coupling", "program": "dft", "known_error": "In our tests on crystals of molecules or rare-gas atoms, HSE06's gap was 2 to 4.6 eV narrower than our G₀W₀'s and 3.8 narrower than one measured band gap, though 0.3 above one edge of absorption."}, "notes": ["Coordinates of k are in the reciprocal axes of the conventional cell."], "structure": {"cell": {"a": 8.258, "b": 3.514, "c": 8.11}, "sites": [["N", "4g", 0.25, 0.4699, 0.25], ["H", "2a", 0, 0, 0], ["H", "2b", 0.5, 0, 0], ["H", "8i", 0.1578, 0.3608, 0.7059], ["H", "8i", 0.2067, 0.3005, 0.1562], ["F", "4e", 0.1376, 0, 0], ["F", "4h", 0, 0.0659, 0.6373]], "relaxed_in": "r²SCAN+rVV10", "starting_structure": "a measured one from the Crystallography Open Database"}, "values": {"band_gap_eV": 9.29, "gap_type": "indirect, but nearly direct", "valence_top_at": "zone-boundary point k = (0, 0.5, 0)", "conduction_bottom_at": "Γ", "least_direct_gap_eV": 9.31, "least_direct_gap_at": "Γ", "band_gap_with_spin_orbit_eV": 9.29}, "ground_state": {"method": "r²SCAN+rVV10", "program": "dft", "energy_above_hull_meV_per_atom": 0, "band_gap_eV": 7.71, "magnetic_order": "none"}, "notes_on_the_results": {"notes": ["Spin–orbit coupling doesn't change the gap in r²SCAN on this structure, and so is taken not to change HSE06's.", "The remaining notes are on the crystal's structure and ground state.", "Its volume ends 7% smaller than in the measured structure from which it began. The calculation leaves out thermal and zero-point expansion."]}, "run_times": {"this_property": ["HSE06 single point (32 atoms, 32 k-points): 14 s on 16 vCPUs (AMD EPYC).", "r²SCAN single point (32 atoms, 40 k-points): 8 s on 4 vCPUs (AMD EPYC).", "r²SCAN single point (32 atoms, 192 k-points): 7 s on 16 vCPUs (AMD EPYC).", "r²SCAN single point with band energies (32 atoms, 40 k-points, bands at 77 k-points): 5 s on 16 vCPUs (AMD EPYC).", "r²SCAN single point with band energies, 2 runs (32 atoms, 40 k-points): 9 s (bands at 7 k-points) and 10 s (bands at 15 k-points) on 4 vCPUs (AMD EPYC).", "r²SCAN+SOC single point with band energies (32 atoms, 40 k-points, with a search for the band edges over many further k-points): 9 s on 16 vCPUs (AMD EPYC).", "Together these used 11 vCPU-minutes.", "Of these, the runs added for a study of the band edges with spin–orbit coupling (methods run: r²SCAN, r²SCAN+SOC) used 7.4 vCPU-minutes.", "A calculation may also rest on runs that weren't added for it."]}}